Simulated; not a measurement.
{"formula": "ScNiIrIn", "space_group": "F-43m", "property": "relaxed structure and formation energy", "method": {"name": "r²SCAN", "program": "our DFT code", "known_error": "On alloys and other crystals with few anions or none in our tests, it missed measured formation enthalpies by 0.05 eV per atom and volumes by 1.5% on average. Its competing phases and elements may have used any of our builds. Put on one zero, their energies agreed within 0.13 meV per atom in nine of ten, but about one magnetic run in fifty ended in another state."}, "notes": ["A learned potential took the relaxation's first steps, and DFT finished it. No distortion of lower symmetry was looked for, except any that an order of spins or orbitals brings, so the crystal may be unstable against one.", "The values with spin–orbit coupling rest on a further run, with no atom moved. All the others leave it out. In our tests on six compounds, our DFT code and VASP differed by 0.01 eV per atom on average in the coupling's effect on the formation energy.", "The hull is built from a list of measured and predicted phases of these elements, in the same method. Most of those were relaxed by a learned potential and then loosely by DFT, which in a few left the potential's cell as it was.", "In our tests the cohesive energies of 22 transition metals missed by 0.4 eV per atom on average, and a compound carries its elements' errors in proportion.", "The states at the Fermi level are averaged over about 0.1 eV.", "The formation energy is relative to hcp Sc (ferromagnetic in r²SCAN, unlike the real metal; the moments lower that metal by about 40 meV per Sc atom), ferromagnetic fcc Ni, fcc Ir and tetragonal In.", "Our list of phases has no other structure of this formula, so none was compared."], "structure": {"cell": {"a": 6.351}, "sites": [["Sc", "4a", 0, 0, 0], ["Ni", "4c", 0.25, 0.25, 0.25], ["Ir", "4d", 0.75, 0.75, 0.75], ["In", "4b", 0.5, 0.5, 0.5]], "relaxed_in": "r²SCAN", "before_relaxation": {"source": "a calculated one from the Alexandria database", "space_group": "F-43m", "cell": {"a": 6.41}, "sites": [["Sc", "4a", 0, 0, 0], ["Ni", "4c", 0.25, 0.25, 0.25], ["Ir", "4d", 0.75, 0.75, 0.75], ["In", "4b", 0.5, 0.5, 0.5]]}}, "values": {"formation_energy_eV_per_atom": -0.582, "energy_above_hull_meV_per_atom": 90, "cohesive_energy_eV_per_atom": 5.13, "band_gap_eV": 0.0, "states_at_fermi_level_per_eV_per_atom": 0.57, "unenhanced_sommerfeld_coefficient_mJ_per_K2_per_mol_of_atoms": 1.33, "density_g_per_cm3": 10.65, "volume_Å3_per_atom": 16.01, "magnetic_order": "none", "formation_energy_with_spin_orbit_eV_per_atom": -0.571, "band_gap_with_spin_orbit_eV": 0.0, "states_at_fermi_level_with_spin_orbit_per_eV_per_atom": 0.59, "dimensions_of_bonding": 3, "is_polar": false, "nearest_neighbours_Å": {"Ni–In": 2.75, "Sc–Ir": 2.75, "Sc–Ni": 2.75}, "neighbours": {"Sc": "4 Ni at 2.75 Å, 4 Ir at 2.75 Å and 6 In at 3.18 Å", "Ni": "4 Sc at 2.75 Å, 4 In at 2.75 Å and 6 Ir at 3.18 Å", "Ir": "4 Sc at 2.75 Å, 4 In at 2.75 Å and 6 Ni at 3.18 Å", "In": "4 Ni at 2.75 Å, 4 Ir at 2.75 Å and 6 Sc at 3.18 Å"}, "lowest_mixture_of_other_formulas": [{"formula": "NiIn", "space_group": "P6/mmm", "share_of_atoms": 0.5, "formation_energy_eV_per_atom": -0.222, "structure_is_from": "the Materials Project"}, {"formula": "ScIr", "space_group": "Pm-3m", "share_of_atoms": 0.5, "formation_energy_eV_per_atom": -1.122, "structure_is_from": "the Materials Project"}], "energy_above_that_mixture_meV_per_atom": 90}, "notes_on_the_results": {"notes": ["No lower state came from starting with parallel or opposed spins."]}, "run_times": {"relaxation_and_ground_state": ["The learned potential PET-OMat, first guess at the structure, which DFT may not use (4 atoms): 5 s on 4 vCPUs (AMD EPYC).", "Our DFT code, r²SCAN single point, 7 runs: from 7 s (4 atoms, 8×8×8 k-mesh, light settings) to 38 s (8 atoms, 256 k-points, spin-polarised, light settings) on 4 vCPUs (Intel Xeon), summing to 2.0 min.", "Our DFT code, r²SCAN relaxation, 2 runs (4 atoms, 4 steps): 9 s (8×8×8 k-mesh) and 31 s (15×15×15 k-mesh) on 4 vCPUs (Intel Xeon).", "Our DFT code, r²SCAN single point with band energies (4 atoms, 9×9×9 k-mesh, bands at 132 k-points): 16 s on 4 vCPUs (Intel Xeon).", "Our DFT code, r²SCAN single point with density of states (4 atoms, 13×13×13 k-mesh): 19 s on 4 vCPUs (Intel Xeon).", "Our DFT code, r²SCAN+SOC single point with density of states (4 atoms, 13×13×13 k-mesh): 13 s on 16 vCPUs (Intel Xeon).", "Together these used 17 vCPU-minutes."]}}